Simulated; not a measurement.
{"formula": "FeN", "space_group": "F-43m", "property": "vacancy", "of": {"defect": "Fe vacancy", "charge": 0}, "method": {"name": "r²SCAN supercell, relaxed in a fixed cell", "program": "dft", "known_error": "In 25 pure metals the vacancy's energy was 0.3 eV from the measured one on average and up to 1.1 eV off, and five vacancies other than O's in compounds with a gap were 0.2 to 1.1 eV too low; no alloy or metallic compound was checked, and of magnetic compounds only two oxides, whose O vacancies were 0.3 and 0.9 eV too high."}, "notes": ["It is in an antiferromagnetic supercell of 96 atoms that repeats every 10.4 Å.", "In the compound the chemical potential of Fe is at most its element's, and wherever it is lower, the vacancy costs less by as much.", "This functional tends to spread holes that may really be localised, with a distortion and a deep level, and no starting structure was made to localise a single one.", "Only the neutral defect was calculated, though in a crystal with a gap a charged one may cost less.", "The remaining notes are on the crystal's structure and ground state.", "r²SCAN can choose the wrong magnetic order, or give one to a crystal that really has none."], "caution": "Some of these results are doubtful; see the notes after them.", "structure": {"cell": {"a": 4.441}, "sites": [["Fe", "4a", 0, 0, 0], ["N", "4c", 0.25, 0.25, 0.25]], "relaxed_in": "r²SCAN", "starting_structure": "a measured one from the Crystallography Open Database"}, "values": {"formation_energy_with_its_atom_put_in_its_element_eV": 4.12, "the_same_with_no_atom_moved_eV": 5.2, "element_as": "ferromagnetic bcc Fe (space group Im-3m)", "change_of_net_moment_muB": null}, "ground_state": {"method": "r²SCAN", "program": "dft", "energy_above_hull_meV_per_atom": 0, "magnetic_order": "antiferromagnetic"}, "notes_on_the_results": {"notes": ["Relaxing moves the nearest atoms: 4 N by 0.22 Å outwards.", "It has a net moment of 3.03 μB. This cell's electrons don't divide between the spins in whole numbers, as a lone defect's would, so its moment is unsure. The crystal's gap in r²SCAN is 0.13 eV, and the vacancy leaves 3.0 holes in the valence band or near it. Electrons or holes crowd the band of so small a cell, and an estimate of that, 0.22 eV, has been taken off the energy. Even so, the vacancy's energy can lie 0.5 eV from a lone one's.", "A learned potential (PET-OMat) gave DFT its first guess, and found no other low minimum by pushing the atoms around this vacancy. Three further starting structures for DFT had a new bond between two of the vacancy's anions, or one anion moved into the empty site. Those gave no clearly lower form. Also relaxed: the same site from a starting structure with bonded anions, 1.45 eV higher (its largest move is N's 1.25 Å and its shortest new contact is N–N at 1.26 Å); the same site from a starting structure with an anion in the empty site, 1.45 eV higher (its largest move is N's 2.01 Å and its shortest new contact is N–N at 1.34 Å); the same site from a starting structure with bonded anions, 1.63 eV higher (its largest move is N's 1.04 Å and its shortest new contact is N–N at 1.26 Å).", "The remaining notes are on the crystal's structure and ground state.", "Its volume ends 10% larger than in the measured structure from which it began, which is beyond the usual error.", "In its magnetic order, a distortion strains the crystal by up to 0.3%, which is averaged out in the structure that is given.", "Calculated moments can open a gap as narrow as this crystal's in one that is really a metal, as r²SCAN's do in TaSe₂, though a real gap may also be wider."]}, "run_times": {"this_property": ["The learned potential PET-OMat, relaxations of a supercell with a vacancy (95 atoms, 1 defect position): 42 s on 16 vCPUs (AMD EPYC).", "r²SCAN relaxation in a fixed cell, 5 runs (18 k-points, spin-polarised): from 3.7 min (95 atoms, 5 steps) to 16 min (95 atoms, 13 steps) on 16 vCPUs (Intel Xeon), summing to 47 min.", "r²SCAN single point, 6 runs (95 atoms, spin-polarised): from 2.8 min (18 k-points) to 5.8 min (48 k-points) on 16 vCPUs (Intel Xeon), summing to 24 min.", "r²SCAN single point, 2 runs (8 atoms, spin-polarised): 28 s (216 k-points) and 46 s (576 k-points) on 4 vCPUs (Intel Xeon).", "Together these used 19 vCPU-hours.", "Its runs, timed or not, include those on the perfect crystal, but not any shared ones behind its element's energy."]}}